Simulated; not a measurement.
{"formula": "BaAgScSe3", "space_group": "P2_1/m", "property": "lattice thermal conductivity", "of": {"temperature_K": 300}, "method": {"name": "the phonons' Boltzmann equation with three-phonon, four-phonon and isotope scattering, and wave-like tunnelling between branches, on forces from r²SCAN+rVV10", "program": "The DFT code, phono3py 4.13 and FourPhonon 1.3, with our own scripts for the force constants", "known_error": "In our test of r²SCAN near 300 K on 44 crystals that are bonded in three dimensions, it lay typically 13% above single crystals' measured values and 50% above polycrystals', and one in ten was off by a factor of 2."}, "notes": ["The crystal is taken as perfectly ordered, and any mixing of its elements on one kind of site, as in a solid solution, would usually lower the conductivity, and greatly if their masses differ widely.", "The conductivity is a mean over directions, for the perfect lattice as it is at 0 K, whether or not that survives to this temperature.", "The force constants were fitted to the forces in 118 randomly displaced supercells, with Born charges found by perturbation theory with r²SCAN.", "The strongest bonds set the cubic forces' share, which says little of a loosely held atom.", "The carriers' medians are weighted by the heat that each mode carries, and that of the free path needn't be the product of the other two. These medians follow whichever modes still carry the heat, so more scattering can raise them.", "Branches are counted from the lowest at each wavevector.", "The phonons' mesh has 735 wavevectors, and a listed mode's share of the heat is that of all its equivalent wavevectors together. The modes nearest Γ also stand for the longer waves that the mesh misses, so their shares, and those of the lowest frequencies, depend on the mesh.", "Tunnelling between branches is in the conductivity, and is left out of the shares of the heat and of the medians.", "An element's sites are numbered in the order in which the structure lists them.", "Wavevectors q are in the reciprocal axes of the conventional cell.", "The remaining notes are on the crystal's structure and ground state.", "r²SCAN+rVV10 puts Cu's and Ag's filled d levels too high, so such a compound's gap is typically 0.6 to 1.1 eV too narrow, and can close."], "structure": {"cell": {"a": 8.223, "b": 4.133, "c": 9.457, "beta": 107.6}, "sites": [["Ag", "2e", 0.0871, 0.25, 0.0933], ["Ba", "2e", 0.2249, 0.25, 0.7607], ["Sc", "2e", 0.6813, 0.25, 0.6533], ["Se", "2e", 0.1038, 0.25, 0.3732], ["Se", "2e", 0.544, 0.25, 0.3568], ["Se", "2e", 0.7278, 0.25, 0.9533]], "relaxed_in": "r²SCAN+rVV10", "starting_structure": "a calculated one from the Alexandria database"}, "values": {"conductivity_W_per_m_K": 1.4, "conductivity_by_axis_W_per_m_K": {"a": 1.1, "b": 1.9, "c": 1.2}, "isotopically_pure_conductivity_W_per_m_K": 1.4, "conductivity_in_100_nm_grains_W_per_m_K": 1.0, "conductivity_by_axis_within_one_100_nm_grain_W_per_m_K": {"a": 0.72, "b": 1.4, "c": 0.8}, "frequency_below_which_heat_is_carried_in_100_nm_grains_cm-1": {"50%": 37, "90%": 159}, "percent_of_heat_by_the_lowest_three_branches_in_100_nm_grains": 62, "lattice_thermal_diffusivity_mm2_per_s": 0.92, "isochoric_heat_capacity_MJ_per_m3_K": 1.56, "heat_carriers": {"median_free_path_nm": 37, "median_speed_km_per_s": 2.1, "median_lifetime_ps": 17, "percent_of_heat_capacity_that_carries_half_the_heat": 0.48}, "frequency_below_which_heat_is_carried_cm-1": {"50%": 28, "90%": 118}, "percent_of_heat_by_frequency_cm-1": {"0 to 20": 28, "20 to 40": 42, "40 to 60": 9, "60 to 80": 4, "80 to 100": 4, "100 to 120": 4, "120 to 140": 1, "140 to 160": 1, "160 to 180": 1, "180 to 200": 2, "over 200": 4}, "percent_of_heat_by_branch": {"1": 28, "2": 23, "3": 23, "4": 3, "5": 1, "6": 1, "7 to 36": 21}, "modes_that_carry_the_most_heat": [{"branch": 3, "at": "q = (0, 1/15, 0)", "equivalent_wavevectors": 2, "frequency_cm-1": 22, "speed_km_per_s": 4.0, "lifetime_ps": 51, "percent_of_heat": 4.2}, {"branch": 2, "at": "q = (0, 0, 1/7)", "equivalent_wavevectors": 2, "frequency_cm-1": 12, "speed_km_per_s": 2.3, "lifetime_ps": 120, "percent_of_heat": 3.2}, {"branch": 3, "at": "q = (1/7, 0, −1/7)", "equivalent_wavevectors": 2, "frequency_cm-1": 25, "speed_km_per_s": 3.4, "lifetime_ps": 49, "percent_of_heat": 3.1}, {"branch": 1, "at": "q = (0, 1/15, 0)", "equivalent_wavevectors": 2, "frequency_cm-1": 13, "speed_km_per_s": 2.3, "lifetime_ps": 110, "percent_of_heat": 3.0}, {"branch": 3, "at": "q = (0, 1/15, 1/7)", "equivalent_wavevectors": 4, "frequency_cm-1": 30, "speed_km_per_s": 3.7, "lifetime_ps": 23, "percent_of_heat": 2.9}, {"branch": 1, "at": "q = (0, 0, 1/7)", "equivalent_wavevectors": 2, "frequency_cm-1": 10, "speed_km_per_s": 2.2, "lifetime_ps": 120, "percent_of_heat": 2.8}, {"branch": 3, "at": "q = (1/7, 0, 0)", "equivalent_wavevectors": 2, "frequency_cm-1": 18, "speed_km_per_s": 2.8, "lifetime_ps": 58, "percent_of_heat": 2.6}, {"branch": 1, "at": "q = (1/7, 0, 0)", "equivalent_wavevectors": 2, "frequency_cm-1": 13, "speed_km_per_s": 2.1, "lifetime_ps": 91, "percent_of_heat": 2.4}], "heat_capacity_weighted_anharmonic_linewidth_percent_of_frequency": 3.3, "cubic_forces_at_classical_thermal_displacements_percent_of_harmonic": 20, "four_phonon_percent_of_heat_carrying_phonons_scattering": 10, "tunnelling_percent_of_conductivity": 11}, "ground_state": {"method": "r²SCAN+rVV10", "program": "dft", "energy_above_hull_meV_per_atom": 0, "magnetic_order": "none"}, "notes_on_the_results": {"notes": ["The conductivity would be 11% higher without four-phonon scattering, and unchanged in the relaxation-time approximation.", "Our own correction for the longest sound waves, which phono3py's mesh samples poorly, gives 15% of the conductivity.", "The grains' walls are taken to scatter every phonon. The conductivity in grains includes 0.15 W/(m K) of tunnelling, which was calculated again with the walls' scattering added to the modes' widths. The values by axis within one grain include tunnelling.", "Tunnelling isn't calculated again for the mean values without four-phonon scattering and with one isotope of each element, but is held at 0.15 W/(m K).", "By the fitted force constants, the lowest optical mode at Γ is 43 cm⁻¹, moving the atoms mostly along a, with 39% of its kinetic energy on Ag, 32% on Se (18% on Se3) and 27% on Ba; and the lowest mode of the waves that double the cell, at q = (1/2, 0, 1/2), is 19 cm⁻¹, with 49% of its kinetic energy on Se (26% on Se3 and 16% on Se2), 31% on Ag and 11% on Ba. Under 40 cm⁻¹ the fit can be off by tens of cm⁻¹, and can hide a weak instability. A mode can be low because its atoms are heavy, so these shares needn't show which atom is held most loosely.", "A separate calculation of its harmonic spectrum, by frozen waves, found no imaginary mode at its own wavevectors."]}, "run_times": {"this_property": ["Drawing of randomly displaced supercells: 1 s on 4 vCPUs (Intel Xeon).", "r²SCAN+rVV10 single point, 122 runs: from 8 s (36 atoms, 8 k-points) to 65 s (60 atoms, 18 k-points) on 16 vCPUs, summing to 38 min.", "r²SCAN DFPT permittivity and Born charges with their ground state (12 atoms, 80 k-points, further k-points of its own for the field's response): 78 s on 16 vCPUs (AMD EPYC).", "phono3py and FourPhonon, phonon Boltzmann transport with three-phonon scattering and randomly sampled four-phonon processes, after a fit of force constants to given forces (12 atoms, 735 three-phonon q-points): 4.5 min on 16 vCPUs (AMD EPYC).", "Together these used 12 vCPU-hours."]}}